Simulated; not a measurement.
{"formula": "TaCo4Ir", "space_group": "F-43m", "property": "Bader charges", "method": {"name": "r²SCAN, with Bader's analysis of the density", "program": "our DFT code", "known_error": "In our tests on over 100 crystals, our DFT code's and VASP's mean charges of an element differed by 0.01 e in the median, and by about 0.3 e at most, in perchlorates, where our DFT code's match a calculation with all the electrons."}, "notes": ["A Bader charge is not an oxidation state: in a salt it's usually smaller, and in an alloy it also counts how the atoms share the space.", "Our own script averages the atoms' charges, and gives any maximum of the density on a bond between two like atoms of a non-metal or metalloid to those atoms.", "Electrons between the atoms, as in an electride, count as an atom's unless the density has a maximum there.", "The values leave out spin–orbit coupling.", "The remaining notes are on the crystal's structure and ground state.", "r²SCAN puts the magnetic metals Cr, Fe and Co too low in energy beside many of their compounds, so one that has been made can seem unstable, most of all where that element is among its competing phases.", "r²SCAN can give a metal moments that are too large, or that the real one lacks, and can choose the wrong order."], "values": {"mean_charges_e": {"Ta": 1.41, "Co": -0.09, "Ir": -1.06}, "mean_basin_volumes_Å3": {"Ta": 12.9, "Co": 10.6, "Ir": 18.6}}, "structure": {"cell": {"a": 6.662}, "sites": [["Ta", "4a", 0, 0, 0], ["Co", "16e", 0.6248, 0.6248, 0.6248], ["Ir", "4c", 0.25, 0.25, 0.25]], "relaxed_in": "r²SCAN", "starting_structure": "a calculated one from the Alexandria database"}, "ground_state": {"method": "r²SCAN", "program": "our DFT code", "energy_above_hull_meV_per_atom": 16, "magnetic_order": "ferromagnetic"}, "run_times": {"this_property": ["Our DFT code, r²SCAN single point with Bader charges (6 atoms, 11×11×11 k-mesh, spin-polarised): 39 s on 4 vCPUs (Intel Xeon)."]}}